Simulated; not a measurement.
{"formula": "Ta6MoPt", "space_group": "I4/mmm", "property": "electric field gradients and quadrupole couplings", "method": {"name": "r²SCAN", "program": "dft", "known_error": "These runs use's own PAW data, which differ from the ground state's."}, "notes": ["The gradients are for atoms at rest. Vzz is the tensor's principal value of largest size. A coupling is the size of eQVzz/h, for the isotope's tabulated quadrupole moment Q (Stone, IAEA, INDC(NDS)-0833, 2021). A site's number counts its element's sites in the structure's order.", "Spin–orbit coupling is left out, which can move the gradients at and beside Ta and Pt. In our tests it moved some heavy elements' by next to nothing, and Bi's in Bi₂Se₃ by over half.", "We haven't compared a gradient at Pt with measurement, so the known error doesn't cover it."], "caution": "Some of these results are doubtful; see the notes after them.", "values": {"sites": {"Ta1": {"Vzz_1e21_V_per_m2": 19.9, "asymmetry": 0.0, "isotope": "181Ta", "quadrupole_coupling_size_MHz": 1524, "highest_NQR_line_MHz": 327}, "Ta2": {"Vzz_1e21_V_per_m2": 2.0, "asymmetry": 0.75, "isotope": "181Ta", "quadrupole_coupling_size_MHz": 154, "highest_NQR_line_MHz": 31.0}, "Mo": {"Vzz_1e21_V_per_m2": -16.9, "asymmetry": 0.0, "isotope": "95Mo", "quadrupole_coupling_size_MHz": 8.99, "highest_NQR_line_MHz": 2.7}, "Pt": {"Vzz_1e21_V_per_m2": -1.61, "asymmetry": 0.0, "Vzz_axis": "along c"}}}, "structure": {"cell": {"a": 4.565, "c": 13.246}, "sites": [["Ta", "4e", 0, 0, 0.2481], ["Ta", "8g", 0, 0.5, 0.1231], ["Mo", "2a", 0, 0, 0], ["Pt", "2b", 0, 0, 0.5]], "relaxed_in": "r²SCAN", "starting_structure": "a calculated one from the Alexandria database"}, "ground_state": {"method": "r²SCAN", "program": "dft", "energy_above_hull_meV_per_atom": 46, "magnetic_order": "none"}, "notes_on_the_results": {"notes": ["By Löwdin's projections in the DFT code, Pt's d orbitals hold 8.74 electrons, and dxy + dx²−y² − (dxz + dyz)/2 − dz² is −0.01, with z along the axis of Vzz. These counts move charge from anions to cations, so they compare only between sites with like neighbours, and to about 0.03 electron. A positive imbalance makes Vzz more positive, but uneven p orbitals, which aren't counted, often outweigh it.", "The gradient at Pt is what is left of large parts that cancel.", "At Ta1, Ta2 and Mo, a coarser mesh of k-points may change the gradient by up to a quarter, or by 0.04 × 10²¹ V/m² where it is small."]}, "run_times": {"this_property": ["r²SCAN single point with electric field gradients (8 atoms, 3,087 k-points): 80 s on 4 vCPUs (Intel Xeon).", "r²SCAN single point with electric field gradients on a coarser k-mesh as a check (8 atoms, 1,600 k-points): 91 s on 4 vCPUs (Intel Xeon).", "r²SCAN single point (8 atoms, 800 k-points): 18 s on 4 vCPUs (AMD EPYC).", "Together these used 13 vCPU-minutes."]}}